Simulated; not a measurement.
{"formula": "MoNi2Pd", "space_group": "P4/mmm", "property": "plasma frequency and Fermi velocity", "method": {"name": "r²SCAN", "program": "The DFT code and BoltzTraP2 26.3.1", "known_error": "In our tests on 28 metals, its plasma frequencies missed the measured ones by 13% in the median and were mostly too high, most of all in the magnets Fe and FeSn, at 1.7 and 2.6 times the measured."}, "notes": ["BoltzTraP2 interpolated the bands from 355 irreducible k-points. The sums over the Fermi surface are at 300 K, without spin–orbit coupling. The plasma frequency is Drude's, unscreened. All electrons are taken to have one mean free path λ, which isn't calculated. Correlations that make electrons heavier are left out."], "structure": {"cell": {"a": 2.658, "c": 7.257}, "sites": [["Mo", "1a", 0, 0, 0], ["Ni", "2h", 0.5, 0.5, 0.2449], ["Pd", "1b", 0, 0, 0.5]], "relaxed_in": "r²SCAN", "starting_structure": "a calculated one from the Alexandria database"}, "values": {"plasma_frequency_eV": 5.71, "rms_fermi_velocity_1e5_m_per_s": 4.04, "resistivity_times_mean_free_path_1e-16_ohm_m2": 6.87, "lowest_plasma_frequency_eV": 4.81, "highest_plasma_frequency_eV": 6.1, "resistivity_times_mean_free_path_along_best_axis_1e-16_ohm_m2": 6.07, "resistivity_times_mean_free_path_along_worst_axis_1e-16_ohm_m2": 9.32}, "ground_state": {"method": "r²SCAN", "program": "dft", "energy_above_hull_meV_per_atom": 85, "magnetic_order": "none"}, "notes_on_the_results": {"notes": ["The plasma frequency is 6.10 eV in the ab plane and 4.81 along c, with a root mean square of 5.71. On their own k-mesh, these sums have 0.98 states per eV and atom at the Fermi level.", "The resistivity times λ is 6.07 × 10⁻¹⁶ Ω m² in the ab plane and 9.32 along c, with a harmonic mean of 6.87."]}, "run_times": {"this_property": ["r²SCAN single point with band energies, 3 runs (4 atoms, 864 k-points): from 8 s (bands at 140 k-points) to 15 s (bands at 355 k-points) on 4 vCPUs (Intel Xeon), summing to 32 s.", "BoltzTraP2, band interpolation and Boltzmann transport, 2 runs (4 atoms, 8 bands): 11 s (140 irreducible k-points) and 17 s (355 irreducible k-points) on 4 vCPUs (Intel Xeon).", "Together these used 4.0 vCPU-minutes."]}}